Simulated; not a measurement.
{"material": "amorphous Zr₀.₈Sr₀.₂O₁.₈ on monolayer MoS₂", "family": "amorphous insulators on monolayer channels", "design": {"channel": "MoS2", "host": "Zr", "guest": "Sr", "share": 0.2, "nitrogen": 0}, "what": "one periodic stack of amorphous Zr₀.₈Sr₀.₂O₁.₈ and monolayer MoS₂, with two interfaces", "formula": "Mo12Sr8Zr32H8O76S24", "method": "A stack is periodic, with one perfect trigonal prismatic sheet of 12 formula units between the two faces of a film of the insulator. The film was melted and quenched alone by the learned potential PET-MAD, with every mass set to 25 u, and four hydrogens on each face, which extra anions balance (two H₂O in an oxide). Restraints kept it within 21 Å, the anions apart, and each hydrogen on an anion near its face. That potential, with D3's dispersion, laid the sheet on the film and set the stack's height. Then r²SCAN+rVV10 relaxed its atoms for up to about eight steps at Γ, and r²SCAN at one other k-point lined up the sheet and the film's middle by the potentials at their atoms. The insulator's edges are medians over 6 cells of the glass alone, which PET-MAD quenched and r²SCAN relaxed. They are from PBE0 with 1/ε∞ of exact exchange, in one snapshot of PET-MAD's zero-point and 300 K vibrations. The sheet is cut from the 2H crystal, as r²SCAN+rVV10 relaxes that. Its edges are the free sheet's in HSE06, each moved as spin–orbit coupling moves r²SCAN's. The code is our DFT code, but for the crystal, the spin–orbit shifts and the glass's ε∞, which are VASP's.", "check_against_measurements": {"summary": "This method failed its check, against 20 barriers for holes by photoemission on MoS₂ and WS₂ of one or more layers. A change of insulator was 1.31 eV off (root mean square), where 0.5 was allowed and predicting no change gives 1.28. The values were 1.0 eV off, and the worst, one each of TiO₂ and ZnO, 2.5 eV. Three changes of channel on silica were 0.95 eV off, against 0.57. Six conduction edges by internal photoemission were from 0.4 eV too low to 1.4 eV too high. These figures are from before hydrogen was tethered to the anions in the melt. The channel's gap, which the barrier for electrons subtracts, is unchecked, as are the density, the permittivity and the bonds.", "properties": {}}, "caveats": ["The barriers rest on the dipoles of the film's faces, which the potential and the assumed amount of hydrogen set, and the standard errors leave that out. The potential feels no long-range field, and nothing keeps a film unpolarised. So a stack's barriers are for the film's middle, between faces whose own can differ by 2 eV. An insulator that is grown on a sheet may meet it quite differently, and its screening of the sheet's gap isn't included.", "A stack has a gap if r²SCAN gives it over 0.3 eV at its one k-point. The others are averaged in, and the mean is unsound if they are the majority.", "By our own rule, a cell is partly crystallised if its cations' strongest Bragg peak is over half a perfect crystal's. Glassy ones have 0.15 to 0.4 of it, and some lie between.", "The hybrid's gaps of these glasses can miss those of real films by about 2 eV either way. Silica's is 9.9 eV against a measured 8.9 (Afanas'ev and Stesmans, 2000).", "The quick quench leaves defects in some films, such as molecules of water, or silicon with under four anions."], "against_photoemission": "This very pair wasn't compared. In the check's ZrO₂ on monolayer MoS₂, the barrier for holes is 1.51 eV below one group's measured value. In the check's ZrO₂ on multilayer MoS₂, the barrier for holes is 0.23 eV above one group's measured value. Those two groups' measurements conflict by about 1.7 eV, once the calculated change with thickness is allowed for. This design may miss by another amount.", "this_stack": {"electron_barrier_ev": 3.119, "hole_barrier_ev": 0.619, "r2scan_gap_at_one_k_point_ev": 1.783}, "mean_of_all_stacks": {"electron_barrier_ev": 2.738, "hole_barrier_ev": 1.001, "percent_with_a_gap": 100.0}, "partly_crystallised": false, "strongest_bragg_peak_of_the_cations": 0.273, "closest_pair_across_without_hydrogen": {"atoms": "S–O", "angstrom": 2.69}, "hydrogens_on_no_anion": 0, "oxygens_with_two_or_more_hydrogens": 1, "quench_ps": 14.7, "structure_from_learned_potential": {"lattice_angstrom": [[11.0, 0.0, 0.0], [-5.5, 9.526, 0.0], [0.0, 0.0, 24.991]], "sites_fractional": [["Mo", 0.1775, 0.6679, 0.0561], ["S", 0.845, 0.3364, 0.9923], ["S", 0.8453, 0.3354, 0.1169], ["Mo", 0.3447, 0.0013, 0.0559], ["S", 0.0122, 0.6686, 0.9934], ["S", 0.0106, 0.6687, 0.1178], ["Mo", 0.1777, 0.1675, 0.0546], ["S", 0.8448, 0.834, 0.9931], ["S", 0.8478, 0.8386, 0.117], ["Mo", 0.3454, 0.5026, 0.0559], ["S", 0.0114, 0.1681, 0.9917], ["S", 0.0103, 0.1682, 0.1158], ["Mo", 0.5114, 0.835, 0.0563], ["S", 0.1797, 0.5034, 0.9932], ["S", 0.1766, 0.4996, 0.1174], ["Mo", 0.5134, 0.3347, 0.0549], ["S", 0.1793, 0.0011, 0.9927], ["S", 0.1778, 0.0024, 0.1176], ["Mo", 0.6797, 0.6679, 0.0566], ["S", 0.3451, 0.3368, 0.9935], ["S", 0.3472, 0.3349, 0.1161], ["Mo", 0.8442, 0.002, 0.0542], ["S", 0.5151, 0.6695, 0.9956], ["S", 0.5118, 0.6682, 0.1188], ["Mo", 0.6784, 0.1688, 0.0548], ["S", 0.3443, 0.8336, 0.9941], ["S", 0.3443, 0.8353, 0.1185], ["Mo", 0.8451, 0.5021, 0.0553], ["S", 0.5106, 0.1665, 0.9931], ["S", 0.5127, 0.1689, 0.1174], ["Mo", 0.0125, 0.8351, 0.0552], ["S", 0.6793, 0.5025, 0.9931], ["S", 0.6787, 0.5, 0.118], ["Mo", 0.0111, 0.3352, 0.0543], ["S", 0.6759, 0.0005, 0.9928], ["S", 0.6788, 0.0036, 0.1172], ["Sr", 0.672, 0.6583, 0.5254], ["Zr", 0.3344, 0.6769, 0.3078], ["O", 0.5408, 0.4009, 0.2775], ["O", 0.0702, 0.9948, 0.8554], ["O", 0.2807, 0.1034, 0.2655], ["O", 0.1771, 0.2763, 0.2214], ["O", 0.8373, 0.6007, 0.476], ["O", 0.7074, 0.9083, 0.8403], ["O", 0.6045, 0.0649, 0.7651], ["O", 0.2098, 0.1619, 0.4671], ["O", 0.1091, 0.2416, 0.8276], ["Zr", 0.514, 0.9178, 0.7059], ["O", 0.6816, 0.8749, 0.7194], ["O", 0.6152, 0.5702, 0.828], ["Zr", 0.3331, 0.7395, 0.5132], ["O", 0.6328, 0.0387, 0.6499], ["O", 0.726, 0.5861, 0.342], ["O", 0.0541, 0.2011, 0.5402], ["Zr", 0.6418, 0.7383, 0.7884], ["O", 0.3651, 0.6838, 0.3922], ["O", 0.8504, 0.1808, 0.8504], ["Zr", 0.2417, 0.5385, 0.6403], ["Zr", 0.151, 0.2891, 0.7399], ["O", 0.9772, 0.4999, 0.5313], ["O", 0.4066, 0.6489, 0.8975], ["Zr", 0.2761, 0.0366, 0.4998], ["O", 0.8495, 0.1009, 0.2413], ["Sr", 0.0175, 0.017, 0.2529], ["O", 0.239, 0.8562, 0.5432], ["O", 0.521, 0.1523, 0.3433], ["Zr", 0.9792, 0.3932, 0.8349], ["O", 0.2714, 0.0433, 0.7907], ["O", 0.0422, 0.8652, 0.7114], ["O", 0.457, 0.7433, 0.783], ["Zr", 0.2608, 0.3523, 0.508], ["O", 0.2824, 0.1569, 0.5704], ["Zr", 0.8713, 0.8938, 0.6999], ["Zr", 0.5618, 0.1137, 0.4285], ["O", 0.575, 0.7762, 0.3208], ["Zr", 0.9487, 0.0218, 0.4968], ["Zr", 0.6558, 0.4744, 0.6861], ["O", 0.5835, 0.3341, 0.7535], ["O", 0.6164, 0.2241, 0.864], ["O", 0.6529, 0.3294, 0.4189], ["O", 0.1393, 0.7242, 0.7817], ["O", 0.1664, 0.6902, 0.4609], ["O", 0.3796, 0.0047, 0.6932], ["Zr", 0.2536, 0.6282, 0.7693], ["Zr", 0.1261, 0.1611, 0.3876], ["O", 0.5063, 0.887, 0.4783], ["O", 0.4817, 0.2966, 0.6543], ["O", 0.1782, 0.5352, 0.8443], ["O", 0.4505, 0.9172, 0.8796], ["O", 0.3646, 0.6988, 0.5876], ["Zr", 0.3197, 0.302, 0.2846], ["Zr", 0.0259, 0.706, 0.5118], ["Zr", 0.8763, 0.4956, 0.6021], ["O", 0.6763, 0.5116, 0.6056], ["Sr", 0.1786, 0.8185, 0.6438], ["O", 0.2859, 0.4924, 0.7185], ["Zr", 0.1265, 0.1851, 0.6168], ["O", 0.0374, 0.8952, 0.4925], ["O", 0.6726, 0.7347, 0.4346], ["O", 0.1538, 0.3376, 0.4309], ["O", 0.8082, 0.4334, 0.6793], ["Zr", 0.3843, 0.1718, 0.7208], ["O", 0.7156, 0.3236, 0.5617], ["Sr", 0.8204, 0.2227, 0.7037], ["O", 0.3934, 0.5238, 0.287], ["Zr", 0.1592, 0.5214, 0.4165], ["O", 0.073, 0.5514, 0.6346], ["O", 0.1511, 0.5274, 0.3362], ["O", 0.8726, 0.8432, 0.7888], ["O", 0.44, 0.3028, 0.8822], ["Sr", 0.6584, 0.0504, 0.5549], ["O", 0.0279, 0.3925, 0.7602], ["O", 0.47, 0.4101, 0.5188], ["Zr", 0.5147, 0.3023, 0.5711], ["O", 0.3531, 0.8731, 0.3071], ["O", 0.2666, 0.4022, 0.5903], ["O", 0.0993, 0.9647, 0.3516], ["Zr", 0.6447, 0.4008, 0.8291], ["O", 0.2258, 0.6214, 0.2352], ["Zr", 0.9188, 0.0378, 0.8261], ["O", 0.2115, 0.1709, 0.6895], ["Zr", 0.5693, 0.8161, 0.4068], ["O", 0.4841, 0.1407, 0.5148], ["O", 0.2987, 0.5488, 0.4892], ["O", 0.1075, 0.2281, 0.3161], ["O", 0.8512, 0.4732, 0.8314], ["Sr", 0.8913, 0.7717, 0.3994], ["Sr", 0.017, 0.3657, 0.2646], ["Zr", 0.2559, 0.1828, 0.8408], ["O", 0.9548, 0.7, 0.5871], ["O", 0.784, 0.3252, 0.2976], ["Zr", 0.6231, 0.0544, 0.8432], ["O", 0.3301, 0.2983, 0.7757], ["O", 0.9533, 0.4439, 0.4171], ["O", 0.329, 0.2331, 0.3591], ["O", 0.9503, 0.0881, 0.7462], ["Zr", 0.3049, 0.0216, 0.3351], ["O", 0.0683, 0.2977, 0.664], ["O", 0.7667, 0.746, 0.2392], ["O", 0.6404, 0.0152, 0.385], ["Zr", 0.0803, 0.8617, 0.7875], ["Zr", 0.6607, 0.3664, 0.3355], ["Sr", 0.6348, 0.047, 0.2918], ["O", 0.9304, 0.0237, 0.4184], ["O", 0.7149, 0.6652, 0.7144], ["O", 0.3409, 0.0102, 0.4248], ["Zr", 0.8172, 0.389, 0.474], ["O", 0.3193, 0.7309, 0.6921], ["O", 0.741, 0.1821, 0.4742], ["Zr", 0.611, 0.6186, 0.2907], ["O", 0.7729, 0.9148, 0.5314], ["O", 0.9498, 0.9987, 0.6326], ["H", 0.8254, 0.0892, 0.2038], ["H", 0.2193, 0.3048, 0.1866], ["H", 0.2152, 0.688, 0.2139], ["H", 0.7611, 0.7436, 0.2007], ["H", 0.4691, 0.2508, 0.9054], ["H", 0.462, 0.608, 0.886], ["H", 0.3141, 0.5954, 0.8794], ["H", 0.4334, 0.8223, 0.8861]]}, "structure_after_r2scan": {"lattice_angstrom": [[11.0, 0.0, 0.0], [-5.5, 9.526, 0.0], [0.0, 0.0, 24.991]], "sites_fractional": [["Mo", 0.1907, 0.6384, 0.0542], ["S", 0.8584, 0.3066, 0.9906], ["S", 0.8575, 0.3052, 0.1158], ["Mo", 0.3576, 0.9714, 0.0538], ["S", 0.0249, 0.6385, 0.9909], ["S", 0.0237, 0.6391, 0.1162], ["Mo", 0.1902, 0.1379, 0.0538], ["S", 0.8568, 0.8037, 0.9907], ["S", 0.8598, 0.8079, 0.1153], ["Mo", 0.3578, 0.4727, 0.0547], ["S", 0.0247, 0.1391, 0.9903], ["S", 0.0218, 0.1362, 0.1154], ["Mo", 0.5238, 0.8047, 0.054], ["S", 0.1921, 0.4726, 0.9913], ["S", 0.1894, 0.4718, 0.1164], ["Mo", 0.5245, 0.3051, 0.0538], ["S", 0.1921, 0.9724, 0.9908], ["S", 0.1907, 0.9716, 0.1163], ["Mo", 0.6915, 0.6382, 0.0547], ["S", 0.3562, 0.3064, 0.9924], ["S", 0.3583, 0.3043, 0.1162], ["Mo", 0.8567, 0.9719, 0.0524], ["S", 0.5265, 0.6382, 0.993], ["S", 0.5248, 0.6391, 0.1175], ["Mo", 0.6906, 0.1388, 0.0529], ["S", 0.3565, 0.8034, 0.9918], ["S", 0.3576, 0.8054, 0.1167], ["Mo", 0.8576, 0.4722, 0.0536], ["S", 0.5226, 0.1378, 0.991], ["S", 0.5249, 0.1383, 0.1161], ["Mo", 0.0251, 0.8057, 0.0532], ["S", 0.6906, 0.4722, 0.9911], ["S", 0.6912, 0.4709, 0.1166], ["Mo", 0.0243, 0.3052, 0.0535], ["S", 0.6887, 0.9709, 0.9902], ["S", 0.6912, 0.9727, 0.1154], ["Sr", 0.6624, 0.667, 0.5252], ["Zr", 0.3286, 0.6866, 0.3081], ["O", 0.5349, 0.4119, 0.2781], ["O", 0.0686, 0.008, 0.8569], ["O", 0.2745, 0.1134, 0.2657], ["O", 0.1751, 0.2878, 0.2197], ["O", 0.8308, 0.6106, 0.4776], ["O", 0.7057, 0.9168, 0.841], ["O", 0.6055, 0.0746, 0.7666], ["O", 0.2029, 0.1713, 0.4674], ["O", 0.1041, 0.2542, 0.8282], ["Zr", 0.5113, 0.9262, 0.7072], ["O", 0.679, 0.883, 0.7211], ["O", 0.6157, 0.5769, 0.829], ["Zr", 0.3274, 0.7505, 0.514], ["O", 0.6282, 0.0467, 0.6509], ["O", 0.7225, 0.5965, 0.3416], ["O", 0.0492, 0.2117, 0.541], ["Zr", 0.6399, 0.7464, 0.7891], ["O", 0.3594, 0.6927, 0.3922], ["O", 0.847, 0.1874, 0.8532], ["Zr", 0.2372, 0.5482, 0.6413], ["Zr", 0.1471, 0.2985, 0.7399], ["O", 0.9733, 0.5104, 0.5319], ["O", 0.4141, 0.6152, 0.8953], ["Zr", 0.2702, 0.0465, 0.4998], ["O", 0.8456, 0.1109, 0.2406], ["Sr", 0.0121, 0.0257, 0.2562], ["O", 0.233, 0.8663, 0.5438], ["O", 0.5154, 0.163, 0.343], ["Zr", 0.9824, 0.3998, 0.8364], ["O", 0.2684, 0.0558, 0.7925], ["O", 0.0409, 0.8762, 0.713], ["O", 0.4554, 0.7546, 0.7849], ["Zr", 0.255, 0.3629, 0.5086], ["O", 0.2765, 0.1656, 0.5709], ["Zr", 0.8695, 0.9038, 0.7008], ["Zr", 0.5563, 0.1242, 0.4288], ["O", 0.569, 0.7868, 0.321], ["Zr", 0.9448, 0.032, 0.4973], ["Zr", 0.6508, 0.4831, 0.6863], ["O", 0.5806, 0.3418, 0.7545], ["O", 0.6141, 0.2297, 0.8668], ["O", 0.6484, 0.3396, 0.4188], ["O", 0.1403, 0.7371, 0.7838], ["O", 0.1609, 0.7013, 0.4613], ["O", 0.3762, 0.0123, 0.6965], ["Zr", 0.252, 0.639, 0.7708], ["Zr", 0.121, 0.1727, 0.3881], ["O", 0.5008, 0.8959, 0.4784], ["O", 0.4787, 0.3013, 0.6548], ["O", 0.1804, 0.5465, 0.8456], ["O", 0.4579, 0.919, 0.8853], ["O", 0.3578, 0.7099, 0.5885], ["Zr", 0.3145, 0.3122, 0.2847], ["Zr", 0.0205, 0.7162, 0.5128], ["Zr", 0.8724, 0.5058, 0.6026], ["O", 0.6692, 0.5203, 0.6061], ["Sr", 0.1765, 0.829, 0.6448], ["O", 0.282, 0.5017, 0.7196], ["Zr", 0.1234, 0.195, 0.6172], ["O", 0.0326, 0.9047, 0.492], ["O", 0.6669, 0.7443, 0.4341], ["O", 0.1498, 0.3486, 0.4307], ["O", 0.8036, 0.4433, 0.6799], ["Zr", 0.3806, 0.1811, 0.7218], ["O", 0.7113, 0.333, 0.5626], ["Sr", 0.8178, 0.2337, 0.7037], ["O", 0.3878, 0.5343, 0.2864], ["Zr", 0.1537, 0.5323, 0.4171], ["O", 0.0676, 0.5593, 0.6358], ["O", 0.144, 0.5402, 0.3365], ["O", 0.8707, 0.8532, 0.79], ["O", 0.4422, 0.3064, 0.8809], ["Sr", 0.6534, 0.0596, 0.5556], ["O", 0.0239, 0.4017, 0.7611], ["O", 0.4629, 0.4178, 0.5191], ["Zr", 0.5098, 0.3112, 0.5714], ["O", 0.3461, 0.8823, 0.3071], ["O", 0.264, 0.4122, 0.5914], ["O", 0.0933, 0.9762, 0.3513], ["Zr", 0.6463, 0.4094, 0.8294], ["O", 0.2208, 0.6303, 0.2337], ["Zr", 0.9161, 0.0474, 0.8269], ["O", 0.2086, 0.1805, 0.6899], ["Zr", 0.5634, 0.8268, 0.4071], ["O", 0.4786, 0.1506, 0.5147], ["O", 0.2911, 0.559, 0.4903], ["O", 0.1023, 0.238, 0.3157], ["O", 0.8509, 0.4768, 0.8338], ["Sr", 0.8866, 0.7809, 0.4001], ["Sr", 0.0118, 0.375, 0.266], ["Zr", 0.2531, 0.1969, 0.8415], ["O", 0.9511, 0.71, 0.5885], ["O", 0.7787, 0.3351, 0.2969], ["Zr", 0.6229, 0.0618, 0.8443], ["O", 0.3258, 0.3093, 0.776], ["O", 0.9475, 0.4535, 0.4181], ["O", 0.3235, 0.2442, 0.3592], ["O", 0.9471, 0.0981, 0.7469], ["Zr", 0.2997, 0.0319, 0.3357], ["O", 0.0647, 0.3075, 0.6647], ["O", 0.761, 0.7604, 0.2397], ["O", 0.634, 0.0256, 0.385], ["Zr", 0.0779, 0.8719, 0.7892], ["Zr", 0.6563, 0.3771, 0.3355], ["Sr", 0.6303, 0.0579, 0.2922], ["O", 0.9258, 0.0348, 0.419], ["O", 0.7105, 0.6731, 0.7162], ["O", 0.3346, 0.0211, 0.4245], ["Zr", 0.8111, 0.3987, 0.4749], ["O", 0.3161, 0.7396, 0.6933], ["O", 0.7353, 0.192, 0.4745], ["Zr", 0.6052, 0.6297, 0.2915], ["O", 0.7684, 0.925, 0.5313], ["O", 0.9462, 0.0086, 0.6335], ["H", 0.8178, 0.093, 0.2036], ["H", 0.2219, 0.3254, 0.1862], ["H", 0.2018, 0.6994, 0.2183], ["H", 0.7562, 0.7583, 0.2011], ["H", 0.4786, 0.2461, 0.8941], ["H", 0.4688, 0.5777, 0.8788], ["H", 0.3238, 0.5767, 0.8759], ["H", 0.4393, 0.8229, 0.885]]}, "definitions": "The barrier for holes is the channel's valence edge less the insulator's, and that for electrons is the insulator's conduction edge less the channel's. By our own rule, the glass's valence edge passes over one filled level for every 20 anions, which in oxides usually puts it 0.2 to 0.7 eV under the highest, and with nitrogen can put it further. Its conduction edge passes over up to as many empty levels that are spread over fewer than ten atoms.", "run_times": ["r²SCAN and HSE06 on the channel in our DFT code, 2 runs (3 to 12 atoms): 8 to 30 s each on 16 vCPUs (AMD EPYC, Intel Xeon).", "melt, quench and vibrations of the glass with PET-MAD, 6 runs (98 atoms): 1,783 to 4,442 s each on 4 vCPUs (AMD EPYC).", "r²SCAN relaxation of the glass in our DFT code, 6 runs (98 atoms): 86 to 854 s each on 16 vCPUs (AMD EPYC).", "levels of the glass in our DFT code, once with HSE06 and twice with dielectric-dependent PBE0, 6 runs (98 atoms): 192 to 297 s each on 16 vCPUs (AMD EPYC, Intel Xeon).", "melt and quench of the film with PET-MAD, 16 runs (124 atoms): 1,060 to 4,736 s each on 4 vCPUs (AMD EPYC, Intel Xeon).", "relaxation of the sheet on the film with PET-MAD and D3, 16 runs (160 atoms): 455 to 1,430 s each on 4 vCPUs (AMD EPYC, Intel Xeon).", "r²SCAN+rVV10 relaxation of the stack in our DFT code, 16 runs (160 atoms): 55 to 274 s each on 16 vCPUs (AMD EPYC, Intel Xeon)."]}